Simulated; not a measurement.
{"material": "amorphous Nb₀.₈Hf₀.₂O₂.₄ on GaN", "family": "amorphous insulators on GaN and silicon carbide", "design": {"channel": "GaN", "host": "Nb", "guest": "Hf", "share": 0.2, "nitrogen": 0}, "what": "band alignment of amorphous Nb₀.₈Hf₀.₂O₂.₄ on GaN(0001)", "method": "The line-up is the mean of 10 stacks in r²SCAN, and the insulator's edges are the median of 6 vibrating cells in dielectric-dependent PBE0. All were quenched with the learned potential PET-MAD. The channel's edges are HSE06's, with spin–orbit coupling. The code is our DFT code, but for the channel's lattice and spin–orbit shift and the permittivity, which are VASP's. The interfaces are abrupt, with no interlayer. A stack has a gap if r²SCAN gives it over 0.3 eV at its one k-point. The others are averaged in, and the barriers are unsound if they are the majority. The optical permittivity is from r²SCAN in VASP.", "check_against_measurements": {"summary": "Barriers for holes were compared with 18 photoemission values from three groups, mostly of simple oxides on GaN. A change of insulator within one group's values was 0.63 eV off, against 1.03 eV for predicting no change, but among the metal oxides alone it was hardly better than predicting no change. Barriers for electrons failed the same check (1.6 eV off, no better than no change), and oxynitrides, the interface's own dipole and the other properties are unchecked.", "properties": {"barrier for holes": {"bar": "missed, with an error in a change of 0.63 eV, where 0.5 was allowed and predicting no change gives 1.03", "least_change_taken_as_resolved": "0.65 eV"}}, "failed": {"barrier for electrons": "an error in a change of 1.63 eV, against a bar of 0.50 and 1.60 for predicting no change"}}, "known_limit": "Against 12 measured cases on GaN and SiC, ten of this method's conduction edges were within about 0.8 eV, as often high as low. MgO's was about 3 eV too low, and that of an oxide of Al and Ti 1.5 eV too high. So a change in the barrier for electrons between insulators was no better than predicting none.", "caveats": ["By our own rule, a cell is partly crystallised if its cations' strongest Bragg peak is over half a perfect crystal's. Glassy ones have 0.15 to 0.4 of it, and some lie between.", "The hybrid's gaps of these glasses can miss those of real films by about 2 eV either way. Silica's is 9.9 eV against a measured 8.9 (Afanas'ev and Stesmans, 2000), and MgO's barriers on GaN are 2.3 eV for holes and 0.1 for electrons, against a measured 1.2 and 2.8 (Supardan and colleagues, 2019)."], "percent_of_stacks_with_a_gap": 100.0, "channel_gap_ev": 3.154, "values": {"electron_barrier_ev": 0.664, "hole_barrier_ev": 1.321, "insulator_gap_ev": 5.139}, "standard_errors_of_sampling": {"electron_barrier_ev": 0.14, "hole_barrier_ev": 0.149, "insulator_gap_ev": 0.23}, "partly_crystallised_but_counted_with_the_rest": {"stacks": "0 of 10", "cells_of_the_glass": "0 of 6"}, "definitions": "The barrier for holes is the channel's valence edge less the insulator's, and that for electrons is the insulator's conduction edge less the channel's. By our own rule, the glass's valence edge passes over one filled level for every 20 anions, which in oxides usually puts it 0.2 to 0.7 eV under the highest, and with nitrogen can put it further. Its conduction edge passes over up to as many empty levels that are spread over fewer than ten atoms.", "run_times": ["r²SCAN and HSE06 on the channel's crystal in our DFT code (4 atoms): 11 s on 16 vCPUs (Intel Xeon).", "melt, quench and vibrations of the glass with PET-MAD, 6 runs (102 atoms): 2,470 to 2,648 s each on 4 vCPUs (AMD EPYC).", "r²SCAN relaxation of the glass in our DFT code, 6 runs (102 atoms): 309 to 752 s each on 16 vCPUs (AMD EPYC, Intel Xeon).", "levels of the glass in our DFT code, once with HSE06 and twice with dielectric-dependent PBE0, 6 runs (102 atoms): 361 to 757 s each on 16 vCPUs (AMD EPYC, Intel Xeon).", "melt and quench of the insulator on the channel with PET-MAD, 10 runs (279 atoms): 1,127 to 3,699 s each on 16 vCPUs (AMD EPYC).", "r²SCAN relaxation of the stack in our DFT code, 10 runs (369 atoms): 445 to 781 s each on 16 vCPUs (AMD EPYC, Intel Xeon)."]}